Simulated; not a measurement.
{"formula": "Be2Sn2As3P", "space_group": "C2", "property": "point defect", "of": {"defect": "Pm on Sn's site"}, "method": {"name": "r²SCAN supercell at one k-point, searched from several starting structures in PBEsol, corrected for its size, and set against HSE06's band edges, with the 4f electrons of Pm held in the core, as many as Pm³⁺ has", "program": "VASP 6.6.1, with our DFT code for the band edges and the permittivity, and pydefect 0.10.1 for the correction", "known_error": "This sort of defect wasn't checked systematically, but donors' levels deeper than 0.1 eV were 0.4 eV from measured ones on average, and anion vacancies' 0.6 eV; any level at which the 4f shell of Pm gains or loses an electron is missing, and so is any charge that needs one; formation energies were 0.5 eV off for Schottky and Frenkel pairs, nearly all in halides, and a like calculation of neutral oxygen vacancies was 0.8 eV off."}, "notes": ["Charges from +1 to −1 were calculated, in a supercell of 48 atoms whose images lie 10.4 Å apart. There, at one mean-value k-point, away from Γ, VASP relaxed nine defect structures with PBEsol, and then, with r²SCAN, the best at each charge that the defect held. A relaxation stops, often at its first step in the second functional, once it is predicted to gain under 4 meV more in the first or 8 meV in the second, and that gain is counted. One that runs out of steps may have up to 50 meV left. The size correction (after Kumagai and Oba) uses a static permittivity of 12.8 to 13.1 by axis.", "Only the nearest neighbours are listed, so longer bonds may be left out."], "caution": "Some of these results are doubtful; see the notes after them.", "values": {"host_band_gap_eV": 1.36, "stable_charges": [0, -1], "transition_levels": [{"charges": "0/-1", "above_valence_band_eV": 0.03, "below_conduction_band_eV": 1.33, "kind": "shallow acceptor"}], "formation_energy_with_fermi_level_at_valence_band_top_eV": {"+1": 3.46, "0": 2.94, "-1": 2.97}, "formation_energy_with_fermi_level_in_mid_gap_eV": 2.29, "growth_for_these_energies": {"favours_the_defect": "most", "chemical_potentials_from_elements_at_0_K_eV": {"Pm": -3.21, "Sn": 0.0}, "in_equilibrium_with": ["elemental Sn", "solid BeP₂ from the Materials Project", "solid BeSnAs₂ from the Materials Project", "solid PmAs (structure by analogy)", "solid Be₃P₂ (structure by analogy)"]}}, "structure": {"cell": {"a": 12.473, "b": 5.562, "c": 5.561, "beta": 116.28}, "sites": [["Be", "4c", 0.1214, 0, 0.3804], ["Sn", "4c", 0.1241, 0.4876, 0.87], ["As", "2a", 0, 0.7955, 0], ["As", "4c", 0.2499, 0.7439, 0.6952], ["P", "2b", 0, 0.1954, 0.5]], "relaxed_in": "r²SCAN", "starting_structure": "a calculated one from the Open Quantum Materials Database"}, "ground_state": {"method": "r²SCAN", "program": "our DFT code", "energy_above_hull_meV_per_atom": 3, "magnetic_order": "none"}, "notes_on_the_results": {"notes": ["Aligned by the mean electrostatic potential, HSE06's valence-band top lies 0.21 eV below r²SCAN's, and its conduction-band bottom 0.16 eV above r²SCAN's, whose gap is 0.99 eV with the supercell's settings. These values leave out spin–orbit coupling, which narrows the ground state's gap by 0.09 eV. Unless it is said below, a deep level stays put while those edges move, so its depth changes by that edge's shift.", "The level (0/−1) is shallow: no deeper state of its hole was found by a search that began in PBEsol, and a hydrogen-like model with a calculated band mass of 0.34 free-electron masses binds it by roughly 0.028 eV. No positive state was found to be stable in the gap (though the crossing (+1/−1) lies only 0.25 eV inside the valence band).", "At a charge of −1, it has 1 P at 2.74 Å and 3 As at 2.81 Å, where Sn had 1 P at 2.54 Å and 3 As at 2.61 Å.", "At a charge of +1 it or the atoms near it can rearrange, but the best such structure that was found misses being stable by 0.52 eV where it comes nearest: it has 1 P at 2.71 Å and 3 As at 2.86 to 2.92 Å, where Sn had 1 P at 2.54 Å and 3 As at 2.61 Å, and lies 0.5 Å off the site, and one As atom has moved 0.7 Å away from the defect's site, and two As have formed a bond of 2.68 Å.", "These energies put the crystal 3 meV per atom above its competing phases of other formulas, which is within the functional's error, so it is taken as level with them, which narrows the chemical potentials' range or fixes them.", "At a charge of +1 at least one starting structure didn't settle, or rearranged the whole cell, and is left out. The 4f electrons of Pm are held in the core, so any band edge, level or trapping that they would bring is left out.", "The remaining notes are on the crystal's structure and ground state.", "At its size, the gap in r²SCAN is typically 20 to 40% too narrow, by our tests, and can be under half the real one."]}, "run_times": {"this_property": ["Our DFT code, r²SCAN single point (8 atoms, 48 k-points): 5 s on 4 vCPUs (AMD EPYC 9R45).", "Our DFT code, HSE06 single point with band energies (8 atoms, 5×5×5 k-mesh, bands at 3 k-points): 2.9 min on 16 vCPUs (AMD EPYC).", "Our DFT code, r²SCAN single point with band energies (8 atoms, 135 k-points, bands at 4 k-points): 10 s on 4 vCPUs (Intel Xeon 6975P-C).", "Our DFT code, r²SCAN DFPT Γ-point phonons, permittivity and Born charges with their ground state (8 atoms, 128 k-points, 432-point k-mesh for the density and further k-points of its own for the field's response): 55 s on 16 vCPUs (AMD EPYC).", "pydefect, finite-size charge corrections, 8 runs: 2 to 3 s each on 4 vCPUs (AMD EPYC), summing to 17 s.", "Its runs, timed or not, include those on the perfect crystal, and any on an element, but not those behind its hull of competing phases."]}}